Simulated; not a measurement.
{"formula": "CaF2", "space_group": "Fm-3m", "property": "relaxed structure and ground state", "method": {"name": "LDA", "program": "dft", "in_general": "The crystal is relaxed with density functional theory in a plane-wave PAW code, using LDA, the local density approximation, with spin. DFT starts from a learned potential's guess (PET-MAD or PET-OMat) where that lies near the starting structure, and from the starting structure too where the guess goes far. A few collinear magnetic orders are tried wherever a moment survives, and the relaxation keeps the starting symmetry unless such an order lowers it. All this is at 0 K, for perfectly ordered crystals, without zero-point energy, spin–orbit coupling, a Hubbard U or long-range dispersion forces.", "caveats": ["Its PAW files were made for PBE, and in tests two programs' LDA formation energies typically differed by 0.01 eV per atom, and by 0.02 in oxides."]}, "values": {"volume_Å3_per_atom": 12.59, "density_g_per_cm3": 3.43, "formation_energy_eV_per_atom": -4.219, "band_gap_eV": 7.38, "least_direct_gap_eV": 7.65, "magnetic_order": "none"}, "structure": {"cell": {"a": 5.326}, "sites": [["Ca", "4a", 0, 0, 0], ["F", "8c", 0.25, 0.25, 0.25]], "relaxed_in": "LDA", "starting_structure": "a measured one from the Crystallography Open Database", "before_relaxation": {"space_group": "Fm-3m", "cell": {"a": 5.463}, "sites": [["Ca", "4a", 0, 0, 0], ["F", "8c", 0.25, 0.25, 0.25]]}}, "measured": ["Measured at 298 K: a = 5.463 Å (Schreyer et al., Journal of Applied Crystallography, 2014; COD 2300449). The relaxed volume is 7.3% smaller."], "notes_on_the_results": {"notes": ["Relaxed CaF₂: space group Fm-3m, 3 atoms in the primitive cell, 12.59 Å³ per atom, 3.43 g/cm³", "Neighbours: Ca has 8 F at 2.31 Å [CaF₈ cube]. F has 4 Ca at 2.31 Å. The shortest Ca–Ca distance is 3.77 Å.", "Formation energy: −4.219 eV per atom, from fcc Ca (space group Fm-3m) and F₂ molecules.", "Magnetism: no moments survive from a start with parallel spins.", "Band gap (LDA): 7.38 eV, indirect, from X to Γ. The least direct gap is 7.65 eV, at Γ."]}, "run_times": {"this_calculation": ["LDA single point, 2 runs (3 atoms): 2 s (6×6×6 k-mesh, spin-polarised) and 3 s (1,024 k-points) on 4 vCPUs (Intel Xeon).", "LDA relaxation (3 atoms, 6×6×6 k-mesh, 4 steps): 4 s on 4 vCPUs (Intel Xeon).", "LDA single point with band energies, 2 runs (3 atoms, 6×6×6 k-mesh): 1 s (bands at 68 k-points) and 3 s (bands at 12 k-points) on 4 vCPUs (Intel Xeon).", "Together these used 52 vCPU-seconds."]}}